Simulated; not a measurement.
{"formula": "CoGa2O4", "space_group": "Imma", "property": "relaxed structure and formation energy", "method": {"name": "r²SCAN+U (U = 2.3 eV on Co)", "program": "dft", "known_error": "On oxides and halides with a U in our tests, it missed measured formation enthalpies by 0.03 eV per atom and volumes by 1% on average. Its competing phases and elements may have used any of our builds. Put on one zero, their energies agreed within 0.13 meV per atom in nine of ten, but about one magnetic run in fifty ended in another state."}, "notes": ["A learned potential took the relaxation's first steps, and DFT finished it. No distortion of lower symmetry was looked for, except any that an order of spins or orbitals brings, so the crystal may be unstable against one.", "The hull is built from a list of measured and predicted phases of these elements, in the same method. Most of those were relaxed by a learned potential and then loosely by DFT, which in a few left the potential's cell as it was.", "The energies of the metals with a U, and of O₂, F₂ and Cl₂, each have a shift that is fitted to measured formation enthalpies.", "A label such as Ga1 counts that element's sites, in the structure's order.", "The formation energy is relative to Co's fitted energy, α-Ga and O₂'s fitted energy.", "The relaxed crystal is itself among the listed phases, one from the Materials Project.", "Its gap is called direct or indirect in the zone of the magnetic cell, which is twice as large as the crystal's primitive cell and folds its bands.", "In our tests on oxides, the gap in r²SCAN with a U missed measured ones by 0.5 eV on average, and was about as often too wide as too narrow.", "r²SCAN+U can choose the wrong magnetic order, or give one to a crystal that really has none."], "caution": "Some of these results are doubtful; see the notes after them.", "values": {"formation_energy_eV_per_atom": -1.934, "energy_above_hull_meV_per_atom": 22, "band_gap_eV": 1.7, "gap_is_direct": true, "least_direct_gap_eV": 1.7, "density_g_per_cm3": 6.06, "volume_Å3_per_atom": 10.26, "magnetic_order": "antiferromagnetic", "kind_of_order_is_decided_in_this_method": true, "net_moment_μB_per_formula_unit": 0.0, "dimensions_of_bonding": 3, "is_polar": false, "nearest_neighbours_Å": {"Ga–O": 1.86, "Co–O": 2.06}, "neighbours": {"Co": "6 O (4 at 2.06 and 2 at 2.11 Å) [CoO₆ octahedron, angles 85 to 95°]", "Ga1": "6 O (2 at 1.96 and 4 at 2.01 Å) [GaO₆ octahedron, angles 85 to 95°]", "Ga2": "4 O (2 at 1.86 and 2 at 1.89 Å) [GaO₄ tetrahedron]", "O1": "2 Ga at 1.86 and 1.96 Å and 2 Co at 2.06 Å", "O2": "3 Ga (1 at 1.89 and 2 at 2.01 Å) and 1 Co at 2.11 Å"}, "shortest_distances_of_other_pairs_Å": {"Co–Co": 2.9, "Co–Ga": 2.94, "Ga–Ga": 2.97}, "lowest_mixture_of_other_formulas": [{"formula": "Ga2O3", "space_group": "C2/m", "share_of_atoms": 0.714, "formation_energy_eV_per_atom": -2.176, "structure_is_from": "the Materials Project"}, {"formula": "CoO", "space_group": "P6_3mc", "share_of_atoms": 0.286, "formation_energy_eV_per_atom": -1.233, "structure_is_from": "the Materials Project"}], "energy_above_that_mixture_meV_per_atom": -28}, "measured": ["Measured on CoGa2O4 (Fd-3m): optical gap 3.55 eV (single crystal, melt-grown bulk, ellipsometry).", "Measured on CoGa2O4 (spinel, Fd-3m): optical gap 3.55 eV (single crystal, pseudo-direct, optical absorption).", "Measured on CoGa2O4 (spinel, Fd-3m): optical gap 3.55 eV (single crystal, ellipsometry)."], "structure": {"cell": {"a": 5.794, "b": 5.936, "c": 8.355}, "sites": [["Co", "4c", 0.25, 0.25, 0.25], ["Ga", "4a", 0, 0, 0], ["Ga", "4e", 0, 0.25, 0.6345], ["O", "8h", 0, 0.0043, 0.235], ["O", "8i", 0.2349, 0.25, 0.9978]], "relaxed_in": "r²SCAN+U (U = 2.3 eV on Co)", "before_relaxation": {"source": "a calculated one from the Alexandria database", "space_group": "Imma", "cell": {"a": 5.86, "b": 6.003, "c": 8.452}, "sites": [["Co", "4c", 0.25, 0.25, 0.25], ["Ga", "4a", 0, 0, 0], ["Ga", "4e", 0, 0.25, 0.6348], ["O", "8h", 0, 0.0065, 0.2361], ["O", "8i", 0.2352, 0.25, 0.9984]]}}, "notes_on_the_results": {"notes": ["Through its 6 O, Co shares edges with 2 Co and 4 Ga, and corners with 6 Ga. Through its 6 O, Ga1 shares edges with 4 Co and 2 Ga, and corners with 6 Ga (Ga–O–Ga 124 to 125°). Through its 4 O, Ga2 shares corners with 6 Co and 6 Ga (Ga–O–Ga 124 to 125°).", "The crystal lies 22 meV per atom above another structure of this formula, one from the Materials Project in space group Fd-3m. That structure has a formation energy of −1.956 eV per atom and 10.4 Å³ per atom, and is listed with 14 atoms in its primitive cell. On its own mesh of k-points, that structure's gap is 2.7 eV in r²SCAN+U (a full calculation may find another magnetic order, and a gap that differs by about 1 eV).", "The CoO in the mixture lies 4 meV per atom below its usual form, which is in space group Fm-3m (COD 1533087).", "Occupations of the d shells' natural orbitals, out of 1 for each spin, with U = 2.3 eV on Co: Co, majority 1.00 × 3, 0.99 × 2 and minority 0.99 × 2, 0.14, 0.12, 0.04.", "The electrons with a U may settle in several states, and this is the lowest that a search found in this cell."]}, "run_times": {"relaxation_and_ground_state": ["The learned potential PET-OMat, first guess at the structure, which DFT may not use (14 atoms): 7 s on 4 vCPUs (AMD EPYC).", "r²SCAN+U single point, 11 runs: from 9 s (14 atoms, 4×4×4 k-mesh, light settings) to 22 s (28 atoms, 36 k-points, spin-polarised, light settings) on 4 vCPUs (AMD EPYC), summing to 2.9 min.", "r²SCAN+U single point, 6 runs (spin-polarised): from 9 s (28 atoms, 32 k-points, light settings) to 24 s (28 atoms, 150 k-points) on 16 vCPUs (AMD EPYC), summing to 76 s.", "r²SCAN+U search for the lowest filling of the orbitals, 2 runs (spin-polarised, light settings): 17 s (28 atoms, 8 k-points) and 46 s (14 atoms, 16 k-points) on 4 vCPUs (AMD EPYC).", "r²SCAN+U relaxation (14 atoms, 4×4×4 k-mesh, spin-polarised, 5 steps): 9 s on 16 vCPUs (AMD EPYC).", "r²SCAN+U single point with band energies, 2 runs (28 atoms, 150 k-points, spin-polarised): 20 s (bands at 4 k-points) and 35 s (bands at 72 k-points) on 16 vCPUs (AMD EPYC).", "Together these used 54 vCPU-minutes."]}}